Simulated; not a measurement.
{"formula": "KSc2F7", "space_group": "Cmmm", "property": "point defect", "of": {"defect": "Zn on Sc's site"}, "method": {"name": "r²SCAN supercell at one k-point, searched from several starting structures in PBEsol, corrected for its size, and set against HSE06's band edges", "program": "VASP 6.6.1, with our DFT code for the band edges and the permittivity, and pydefect 0.10.1 for the correction", "known_error": "Twenty-four acceptors' levels were 0.26 eV from measured ones on average, and mostly too deep, and localised holes were up to 0.8 eV too deep; formation energies were 0.5 eV off for Schottky and Frenkel pairs, nearly all in halides, and a like calculation of neutral oxygen vacancies was 0.8 eV off."}, "notes": ["Charges from +1 to −1 were calculated, in a supercell of 60 atoms whose images lie 10.2 Å apart. There, at one mean-value k-point, away from Γ, VASP relaxed ten defect structures with PBEsol, and then, with r²SCAN, the best at each charge that the defect held. A relaxation stops, often at its first step in the second functional, once it is predicted to gain under 4 meV more in the first or 8 meV in the second, and that gain is counted. One that runs out of steps may have up to 50 meV left. The size correction (after Kumagai and Oba) uses a static permittivity of 7.5 to 11.6 by axis.", "No charge more negative than −1 was calculated, so any level at which this Zn takes electrons into its own s shell is missing. Only the nearest neighbours are listed, so longer bonds may be left out. HSE06 often makes so wide a gap too narrow, by a few tenths of an eV or, in the widest, by over 2 eV, so levels may lie further from one edge or both than is given, and one just inside the true gap may be missed. The edges' error also passes into the formation energies of charged states, and of those with a shallow or localised carrier.", "The remaining notes are on the crystal's structure and ground state.", "The gap of a halide in r²SCAN is typically 25 to 35% too narrow, by our tests."], "caution": "Some of these results are doubtful; see the notes after them.", "values": {"host_band_gap_eV": 8.34, "stable_charges": [0, -1], "further_charges_may_be_stable": true, "transition_levels": [{"charges": "0/-1", "above_valence_band_eV": 2.99, "below_conduction_band_eV": 5.35, "kind": "hole localised at the defect"}], "formation_energy_with_fermi_level_at_valence_band_top_eV": {"0": 0.58, "-1": 3.57}, "formation_energy_with_fermi_level_in_mid_gap_eV": -0.6, "growth_for_these_energies": {"favours_the_defect": "most", "chemical_potentials_from_elements_at_0_K_eV": {"Zn": -5.59, "Sc": -13.84}, "in_equilibrium_with": ["F₂ gas at 1000 K and 1 bar", "solid ZnF₂ from the Materials Project", "solid KZnF₃ from the Materials Project"]}, "unpaired_electrons": {"0": 1, "-1": 0}, "capture_of_a_carrier": {"charge_before": 0, "captures": "electron", "zero_phonon_line_eV": 5.35, "relaxation_energy_eV": 2.57, "mean_phonon_energy_meV": 59, "huang_rhys_factor": 43.7, "classical_barrier_to_nonradiative_capture_eV": 0.75, "emission_peak_if_radiative_eV": 2.78, "emission_width_at_300_K_eV": 1.01}}, "structure": {"cell": {"a": 6.525, "b": 10.59, "c": 4.043}, "sites": [["K", "2a", 0, 0, 0], ["Sc", "4j", 0, 0.3068, 0.5], ["F", "2c", 0.5, 0, 0.5], ["F", "4i", 0, 0.2968, 0], ["F", "8q", 0.1893, 0.1444, 0.5]], "relaxed_in": "r²SCAN", "starting_structure": "a calculated one from the Materials Project"}, "ground_state": {"method": "r²SCAN", "program": "our DFT code", "energy_above_hull_meV_per_atom": 0, "magnetic_order": "none"}, "notes_on_the_results": {"notes": ["Aligned by the mean electrostatic potential, HSE06's valence-band top lies 1.03 eV below r²SCAN's, and its conduction-band bottom 0.73 eV above r²SCAN's, whose gap is 6.58 eV with the supercell's settings. Unless it is said below, a deep level stays put while those edges move, so its depth changes by that edge's shift.", "At the level (0/−1) the hole is localised on a pair of F that were 2.41 Å apart. Its energy is taken from the orbital that it empties, in the distorted cell with that orbital filled, since r²SCAN would spread it out, and moves with the valence-band top from r²SCAN to HSE06. It isn't known whether the defect can turn positive, since no starting structure put a second hole into the first one's distortion.", "At a charge of −1, it has 7 F at 2.03 to 2.20 Å, where Sc had 7 F at 2.02 to 2.12 Å. At a charge of 0 the defect has the localised hole. It is shared by two F, which close from 2.41 to 1.94 Å and hold 50% and 46% of its orbital.", "At a charge of 0 the defect can capture an electron from the conduction-band bottom, which frees 5.35 eV. The atoms then move, by 3.9 amu^½ Å in mass-weighted distance, and give 2.57 eV to phonons, so the emission peaks at 2.78 eV. Of that relaxation, 0.64 eV is the correction for the cell's size, mostly for the ions' polarisation beyond it. The motion and its forces are only those within the cell. By the forces that set off that motion, the phonons' mean energy is 59 meV, and so the Huang–Rhys factor is 44. That makes the band 0.91 eV wide at half its height in the cold, and 1.01 eV at 300 K. The two states' parabolas cross 0.75 eV up, which is the classical barrier to capture without light. Any error in HSE06's gap passes into these energies. Stiff modes rule the phonons' mean energy, so the Huang–Rhys factor is a lower bound. The electron is taken from its band's edge, though by this method it first traps itself in this crystal, by 0.97 eV, which would lower the zero-phonon line by as much. In our tests in GaN, this method's emission peaks were 0.15 to 0.9 eV too low.", "These further numbers aren't settled. A state at a charge of +1 isn't counted, since this method can't put a further, loosely held hole on the same footing as the trapped first one. If it is counted, then by r²SCAN's own states, at +1, 0 and −1, without the trapped one, (+1/0) lies 0.80 eV above the valence-band top.", "By this method a hole also traps itself in the perfect crystal, by 1.97 eV, so no more than the rest of its depth binds it to the defect.", "F₂ is taken as no richer than at 1000 K and 1 bar, and all else is at 0 K. With the Fermi level less than 4.77 eV below the conduction-band bottom its energy is below zero, so it would form until it had pushed the Fermi level back."]}, "run_times": {"this_property": ["Our DFT code, r²SCAN single point (10 atoms, 72 k-points): 8 s on 4 vCPUs (Intel Xeon).", "Our DFT code, HSE06 single point with band energies (10 atoms, 45 k-points, bands at 3 k-points): 15 s on 16 vCPUs (Intel Xeon).", "Our DFT code, r²SCAN single point with band energies (10 atoms, 175 k-points, bands at 4 k-points): 14 s on 4 vCPUs (Intel Xeon).", "Our DFT code, r²SCAN DFPT Γ-point phonons, permittivity and Born charges with their ground state (10 atoms, 72 k-points, further k-points of its own for the field's response): 17 s on 16 vCPUs (AMD EPYC).", "pydefect, finite-size charge corrections, 20 runs: 1 to 3 s each on 4 vCPUs, summing to 46 s.", "Its runs, timed or not, include those on the perfect crystal, and any on an element, but not those behind its hull of competing phases."]}}